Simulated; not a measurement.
{"formula": "SrNi2Al9", "space_group": "P6/mmm", "property": "surface energy and work function", "of": {"face": "(1 1 -2 0)", "terminations": ["2 Al, with 2 Al at 0.54 Å and SrNi2Al3 at 1.97 Å beneath it as cut", "2 Al, with SrNi2Al3 at 1.42 Å beneath it as cut"]}, "method": {"name": "r²SCAN on a slab", "program": "dft", "known_error": "In our r²SCAN tests, work functions were 0.2 eV too low on average and up to 0.7 (37 faces of 16 crystals), and five elements' mean surface energies within 21% of measurement; compounds' are untested."}, "notes": ["The slab has no spin, so any moment that Ni would take up at the face is left out.", "The surface stress is rough: in our test on one face of a metal, it went from 0.8 to 1.9 N/m with the mesh and the thickness.", "The cut breaks 22.5 Al–Al (2.82 to 2.90 Å), 15.0 Sr–Al (3.50 Å) and 3.8 Ni–Al (2.27 Å) bonds per nm², for the two new faces together.", "The slab's two sides differ, so its energy and stress are their means, and any pair of numbers is in the order of the terminations.", "The slab is bare and stoichiometric. A learned potential (PET-OMat) chose its cut and starting positions, from which r²SCAN relaxed it, with its middle held. A reconstruction may have been missed, and no other thickness was tried."], "structure": {"cell": {"a": 7.873, "c": 3.911}, "sites": [["Sr", "1a", 0, 0, 0], ["Ni", "2c", "1/3", "2/3", 0], ["Al", "3f", 0.5, 0, 0], ["Al", "6m", 0.2128, 0.4256, 0.5]], "relaxed_in": "r²SCAN", "starting_structure": "a calculated one from the Materials Project", "slab": {"atoms": 36, "thickness_A": 11.8, "surface_cell": {"a": 3.91, "b": 13.64, "gamma": 90.0}}}, "values": {"mean_surface_energy_J_per_m2": 1.23, "work_function_eV": [4.73, 3.79], "mean_tensile_surface_stress_averaged_over_directions_N_per_m": 1.6, "outer_atoms_move_out_from_slab_middle_A": [{"Al": 0.08}, {"Al": -0.18}]}, "ground_state": {"method": "r²SCAN", "program": "dft", "energy_above_hull_meV_per_atom": 0, "magnetic_order": "none"}, "notes_on_the_results": {"notes": ["Another cut of this face gives 1.24 J/m²."]}, "run_times": {"this_property": ["The learned potential PET-OMat, first guess at the structure, which DFT may not use (12 atoms): 8 s on 4 vCPUs (AMD EPYC).", "The learned potential PET-OMat, screening and relaxations of candidate slabs, 3 runs (at most 112 atoms): from 57 s (1 face) to 3.0 min (9 faces) on 16 vCPUs, summing to 5.1 min.", "r²SCAN relaxation in a fixed cell, 5 runs (cell with vacuum): from 32 s (24 atoms, 50 k-points, 5 steps) to 62 s (36 atoms, 30 k-points, 5 steps) on 16 vCPUs (AMD EPYC), summing to 3.8 min.", "r²SCAN single point, 8 runs: from 19 s (12 atoms, 980 k-points) to 60 s (36 atoms, 56 k-points, cell with vacuum) on 16 vCPUs (AMD EPYC), summing to 4.8 min.", "r²SCAN single point (12 atoms, 952 k-points): 42 s on 4 vCPUs (AMD EPYC).", "Together these used 3.7 vCPU-hours.", "These runs were for 5 cuts of its faces together."]}}